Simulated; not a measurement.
{"series": "Crystals of Sn with 1 ligand bound by 1 C, 3 ligands bound by 1 Cl", "what_changes": "the ligands, or the crystal's form", "about": "These values are gathered from the members' own records, and the series may have further members that aren't given here. A pair of members is compared in the methods that have both. The methods disagree on it if two put it in opposite orders, each by more than any stated margin, and it's otherwise too close to tell if one is within that margin. Signs are counted likewise. A percentage is null where the mean size is within the margin. Agreement between methods doesn't show that they're right.", "quantities": [{"quantity": "the static energy of sublimation, in kJ/mol", "methods_and_checks": ["Plane-wave PAW DFT in VASP 6.6.1, at 520 eV, without spin–orbit coupling. rev-vdW-DF2 relaxed the crystal, with its cell and in its starting symmetry unless a mode at Γ proved clearly unstable, and the free molecule. r²SCAN-D4, r²SCAN+rVV10 and, in all but the dearest crystals, PBE0-D4 are single points on those structures. The compound is taken to stay this crystal and to evaporate whole: melting, other crystal forms, the loss of a ligand and decomposition weren't calculated, so a value doesn't show that it can be sublimed. In a check against measurements, rev-vdW-DF2 met our marks for enthalpies and temperatures, but missed our mark for changes between like compounds. They're mostly halides, carbonyls, cyclopentadienyls and β-diketonates, with no amide or alkoxide. Some vibrations, single points and gases' shapes were redone after its first scores. On 69 measured crystals the enthalpy's mean error was 13% in rev-vdW-DF2, 13% in r²SCAN-D4, 19% in r²SCAN+rVV10 and 11% in PBE0-D4, with biases of +8%, +3%, +17% and +3%. Part of that is the measurements', as two of one compound differ by 13% on average, in the 39 that have several. In rev-vdW-DF2 the change between 92 like pairs was off by 14 kJ/mol (81% of its mean size), with the right sign in 40 of the 53 changes of 10 kJ/mol or more. On 29, the kelvins at which a measured pressure is reached were off by 8%, 12%, 8% and 12%, in that order of methods, and the pressures by a mean 1.0, 1.6, 1.0 and 1.7 powers of ten. For the 16 metal-organics, hypothetical packings included, log10 of the calculated pressure over the measured one averaged +1.2, +1.9, +0.1 and +2.4, and 9 M(acac)3's entropies of sublimation were 12 to 20% too high, which r²SCAN+rVV10's high enthalpies offset. Hypothetical packings were off by 24% in 25 enthalpies and 15% in 6 temperatures, in rev-vdW-DF2. The worst temperature, ZrBr4's, was off by -44%."], "members": [{"member": "Sn(Me)Cl3 (Me is [CH3-]) in Pnma, COD 2010302", "rev-vdW-DF2": 73.2, "r²SCAN-D4": 67.5, "r²SCAN+rVV10": 76.1, "PBE0-D4": 73.1}, {"member": "Sn(tBu)Cl3 (tBu is C[C-](C)C) in P2_1/m, COD 2012642", "rev-vdW-DF2": 87.9, "r²SCAN-D4": 76.6, "r²SCAN+rVV10": 87.9, "PBE0-D4": 78.7}], "agreement": {"margin": 2.0, "all methods": {"on_each_member's_sign": {"agree": 2, "disagree": 0}, "on_each_pair's_order": {"agree": 1, "disagree": 0}}, "r²SCAN-D4 against rev-vdW-DF2": {"on_each_member's_sign": {"agree": 2, "disagree": 0}, "on_each_pair's_order": {"agree": 1, "disagree": 0}, "mean_difference": -8.5, "mean_absolute_difference_as_percent_of_the_mean_size": 10.6, "mean_absolute_difference_in_changes_between_members_as_percent_of_their_mean_size": 38.1}, "r²SCAN+rVV10 against rev-vdW-DF2": {"on_each_member's_sign": {"agree": 2, "disagree": 0}, "on_each_pair's_order": {"agree": 1, "disagree": 0}, "mean_difference": 1.45, "mean_absolute_difference_as_percent_of_the_mean_size": 1.8, "mean_absolute_difference_in_changes_between_members_as_percent_of_their_mean_size": 19.7}, "PBE0-D4 against rev-vdW-DF2": {"on_each_member's_sign": {"agree": 2, "disagree": 0}, "on_each_pair's_order": {"agree": 1, "disagree": 0}, "mean_difference": -4.65, "mean_absolute_difference_as_percent_of_the_mean_size": 5.8, "mean_absolute_difference_in_changes_between_members_as_percent_of_their_mean_size": 61.9}}}, {"quantity": "the temperature at which the crystal's vapour pressure is 133 Pa, in K", "methods_and_checks": ["Plane-wave PAW DFT in VASP 6.6.1, at 520 eV, without spin–orbit coupling. rev-vdW-DF2 relaxed the crystal, with its cell and in its starting symmetry unless a mode at Γ proved clearly unstable, and the free molecule. r²SCAN-D4, r²SCAN+rVV10 and, in all but the dearest crystals, PBE0-D4 are single points on those structures. The compound is taken to stay this crystal and to evaporate whole: melting, other crystal forms, the loss of a ligand and decomposition weren't calculated, so a value doesn't show that it can be sublimed. Every method shares rev-vdW-DF2's harmonic vibrations. The crystal has no thermal expansion or disorder, which overstates the entropy of sublimation and the pressure. The gas is ideal, with one conformer and any mirror image. Above its melting point the real pressure is the liquid's, which is lower. In a check against measurements, rev-vdW-DF2 met our marks for enthalpies and temperatures, but missed our mark for changes between like compounds. They're mostly halides, carbonyls, cyclopentadienyls and β-diketonates, with no amide or alkoxide. Some vibrations, single points and gases' shapes were redone after its first scores. On 69 measured crystals the enthalpy's mean error was 13% in rev-vdW-DF2, 13% in r²SCAN-D4, 19% in r²SCAN+rVV10 and 11% in PBE0-D4, with biases of +8%, +3%, +17% and +3%. Part of that is the measurements', as two of one compound differ by 13% on average, in the 39 that have several. In rev-vdW-DF2 the change between 92 like pairs was off by 14 kJ/mol (81% of its mean size), with the right sign in 40 of the 53 changes of 10 kJ/mol or more. On 29, the kelvins at which a measured pressure is reached were off by 8%, 12%, 8% and 12%, in that order of methods, and the pressures by a mean 1.0, 1.6, 1.0 and 1.7 powers of ten. For the 16 metal-organics, hypothetical packings included, log10 of the calculated pressure over the measured one averaged +1.2, +1.9, +0.1 and +2.4, and 9 M(acac)3's entropies of sublimation were 12 to 20% too high, which r²SCAN+rVV10's high enthalpies offset. Hypothetical packings were off by 24% in 25 enthalpies and 15% in 6 temperatures, in rev-vdW-DF2. The worst temperature, ZrBr4's, was off by -44%."], "members": [{"member": "Sn(Me)Cl3 (Me is [CH3-]) in Pnma, COD 2010302", "rev-vdW-DF2": 287.0, "r²SCAN-D4": 263.0, "r²SCAN+rVV10": 299.0, "PBE0-D4": 287.0}, {"member": "Sn(tBu)Cl3 (tBu is C[C-](C)C) in P2_1/m, COD 2012642", "rev-vdW-DF2": 337.0, "r²SCAN-D4": 292.0, "r²SCAN+rVV10": 337.0, "PBE0-D4": 300.0}], "agreement": {"margin": 5.0, "all methods": {"on_each_member's_sign": {"agree": 2, "disagree": 0}, "on_each_pair's_order": {"agree": 1, "disagree": 0}}, "r²SCAN-D4 against rev-vdW-DF2": {"on_each_member's_sign": {"agree": 2, "disagree": 0}, "on_each_pair's_order": {"agree": 1, "disagree": 0}, "mean_difference": -34.5, "mean_absolute_difference_as_percent_of_the_mean_size": 11.1, "mean_absolute_difference_in_changes_between_members_as_percent_of_their_mean_size": 42.0}, "r²SCAN+rVV10 against rev-vdW-DF2": {"on_each_member's_sign": {"agree": 2, "disagree": 0}, "on_each_pair's_order": {"agree": 1, "disagree": 0}, "mean_difference": 6.0, "mean_absolute_difference_as_percent_of_the_mean_size": 1.9, "mean_absolute_difference_in_changes_between_members_as_percent_of_their_mean_size": 24.0}, "PBE0-D4 against rev-vdW-DF2": {"on_each_member's_sign": {"agree": 2, "disagree": 0}, "on_each_pair's_order": {"agree": 1, "disagree": 0}, "mean_difference": -18.5, "mean_absolute_difference_as_percent_of_the_mean_size": 5.9, "mean_absolute_difference_in_changes_between_members_as_percent_of_their_mean_size": 74.0}}}]}